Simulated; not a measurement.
{"property": "binding energies and charge levels of a defect pair", "host": "4H-SiC", "formula": "SiC", "space_group": "P6_3mc", "defect": "Be on a site of Si next to P on a site of C", "symbol": "Be_Si–P_C", "method": "The defects' values and the gaps are calculated by DFT, and not measured. The main ones are the hybrid HSE06's, with r²SCAN's beside them where those were obtained. The program is the DFT code, a plane-wave PAW code, at 420 eV, with one mean-value k-point in each supercell. In every functional the cell is held at r²SCAN's lattice, and the host's sites and the distances between them are r²SCAN's. At each charge r²SCAN relaxed many starts in the small cell (sites, bonds made or broken, spins and random moves), and the best of those in the main cell. HSE06 then relaxed the best few at the charges that might be stable, with further starts where a carrier might settle on one atom. In the main cell the lowest states' energies add r²SCAN's change from that k-point to a 2×2×2 mesh. Charged cells have Kumagai and Oba's correction (Phys. Rev. B 89, 195205), by our own code, with the static permittivity. Band edges are the perfect crystal's in the same functional, a hybrid's from a coarse mesh plus r²SCAN's change to a fine one, and they aren't shifted to the measured gap. As a check of the size, r²SCAN's lowest structures were relaxed again in the large cell. There is no spin–orbit coupling, dispersion term or vibrational energy. Each run's spin is collinear and fixed. Open shells with no net spin were tried only on dangling bonds in a covalent crystal, or where some moments had turned over by themselves. Holes on separate anions were mostly tried only with parallel spins, so their net spin is undecided.", "known_error": "Against 60 measured levels of pairs, most of them in Si and none a deep one in an oxide, this method's HSE06 missed by 0.09 eV on average and by at most 0.42, so close levels or spins may be in the wrong order, and 14 of the 60 came out metastable or at or beyond a band's edge. Against 18 measured binding energies HSE06 missed by 0.21 eV on average and by at most 0.74, nearly always binding too strongly. Other functionals' values weren't checked against measurements. Levels in wide-gap oxides and nitrides are probably less sure, since they move with the share of exact exchange. The large cell moved about 95% of r²SCAN's levels and bindings by 0.09 eV or less, though it tends to move a layered host's further. Searching 61 defects again, with three times the random moves, found a lower state in HSE06 for 5 of them, by 0.2 to 0.5 eV, and at 7 of 183 stable charges.", "definitions": "The two parts are nearest neighbours of their kinds of site, and an interstitial lies beside its partner or on an atom beside it. A binding energy is the separate parts' energy less the pair's, so it's positive where they attract. At a fixed charge the parts share it in the cheapest way that their counted states allow, which may leave a hole (h⁺) or an electron (e⁻) to the crystal. At a given Fermi level each has its own stable charge, and electrons come and go at that level. A neutral defect is the lowest of its neutral state and its charged ones with their carriers given to the crystal, at the band's edge or self-trapped. Each charge has the lowest sites, shape and spin that were found for it, so a level may join states on unlike sites. Levels are thermodynamic. Stable charges, structures and unlabelled values are HSE06's. A level at or just beyond an edge is of a localised state, and may lie inside the real gap, above all where HSE06's is too narrow. Another functional's values are for the same charges, from its own valence band, and may lie outside its own gap. They're left out where no such state was obtained in it, or its lowest isn't counted. A state isn't counted if a carrier has over 30% of its weight spread on the far half of the atoms, so shallow, hydrogen-like levels are missing, and such a donor or acceptor shows as charged across the gap. Nor is one in which the host breaks down at an extreme charge, by joining its anions with more holes than the parts bring or by further atoms leaving their sites, though most that have a milder charge's shape do count, as do most pairs with v_O at +2. Such states weren't searched in full. A state's energy is its cell's less the perfect cell's, with its electrons exchanged at the valence band's top and no reservoir for its atoms. Its nearest atoms are in Å from its middle. An atom's moment is the spin in its share of the cell, which can be a neighbour's dangling bond's. A small v is a vacancy.", "notes_with_values_in_HSE06_unless_they_name_another_method": ["Some of these results are doubtful; see the notes after them."], "band_gap_eV": {"HSE06": 3.14, "r2SCAN": 2.6}, "binding_energies": {"at_fixed_charge": [{"reaction": "Be_Si(0) + P_C(+1) → Be_Si–P_C(+1)", "binding_eV": {"HSE06": 1.17, "r2SCAN": 1.19, "r2SCAN_in_the_large_cell": 1.24}}, {"reaction": "Be_Si(-1) + P_C(+1) → Be_Si–P_C(0)", "binding_eV": {"HSE06": 1.38, "r2SCAN": 1.4, "r2SCAN_in_the_large_cell": 1.41}}, {"reaction": "Be_Si(-2) + P_C(+1) → Be_Si–P_C(-1)", "binding_eV": {"HSE06": 1.83, "r2SCAN": 1.78, "r2SCAN_in_the_large_cell": 1.76}}], "by_fermi_level_in_HSE06": [{"fermi_level": "the valence band's top", "reaction": "Be_Si(0) + P_C(+1) → Be_Si–P_C(+1)", "binding_eV": {"HSE06": 1.17}}, {"fermi_level": "mid-gap", "reaction": "Be_Si(-2) + P_C(+1) → Be_Si–P_C(-1)", "binding_eV": {"HSE06": 1.83}}, {"fermi_level": "the conduction band's bottom", "reaction": "Be_Si(-2) + P_C(+1) → Be_Si–P_C(-1)", "binding_eV": {"HSE06": 1.83}}], "between_neutral_defects_in_HSE06": {"binding_eV": {"HSE06": 4.17}, "with_their_carriers_in_the_crystal": ["P_C(+1)"]}, "further_apart_in_r2SCAN": {"charge": -1, "about": "Some pairings beyond nearest neighbours, on the nearest pair's kinds of site, each relaxed once at its spin, with no search. A negative energy means that it's bound more strongly.", "pairings": [{"sites_apart_Å": 3.61, "energy_above_the_nearest_pair_eV": {"r2SCAN": 0.97}}]}}, "stable_charges_in_HSE06": [1, 0, -1], "charge_transition_levels": [{"transition": "(+1/0)", "above_valence_band_eV": {"HSE06": 0.13, "r2SCAN": -0.05, "r2SCAN_in_the_large_cell": 0.0}, "below_conduction_band_in_HSE06_eV": 3.01}, {"transition": "(0/-1)", "above_valence_band_eV": {"HSE06": 0.68, "r2SCAN": 0.44, "r2SCAN_in_the_large_cell": 0.45}, "below_conduction_band_in_HSE06_eV": 2.46}], "parts_alone": {"Be_Si": {"stable_charges_in_HSE06": [0, -1, -2], "charge_transition_levels": [{"transition": "(0/-1)", "above_valence_band_eV": {"HSE06": 0.35, "r2SCAN": 0.15, "r2SCAN_in_the_large_cell": 0.17}, "below_conduction_band_in_HSE06_eV": 2.79}, {"transition": "(-1/-2)", "above_valence_band_eV": {"HSE06": 1.13, "r2SCAN": 0.82, "r2SCAN_in_the_large_cell": 0.81}, "below_conduction_band_in_HSE06_eV": 2.01}]}, "P_C": {"stable_charges_in_HSE06": [1], "charge_transition_levels": []}}, "states": [{"method": "HSE06, with r²SCAN's change to the finer mesh in its energy", "charge": 3, "stable_for_fermi_levels_eV": null, "net_spin_μB": 0, "structure": "One Be lies between the sites, with 4 C at 1.73 to 1.95 Å, 1 P at 2.09 Å and 3 Si at 2.23 to 2.35 Å. One P lies 0.91 Å from a 4-fold site of Si, with 2 C at 1.95 to 1.97 Å, 1 Be at 2.09 Å and 1 Si at 2.30 Å. A 4-fold site of C is empty, 3.08 Å from the Be and 1.17 Å from the P. Those two atoms are 2.09 Å apart.", "energy_eV": {"HSE06": 42.228}, "of_which_Kumagai_Oba_correction_eV": 1.395}, {"method": "HSE06", "charge": 2, "stable_for_fermi_levels_eV": null, "net_spin_μB": 1, "structure": "One Be lies 0.55 Å from a 4-fold site of Si, with 3 C at 1.74 to 1.84 Å and 1 P at 2.13 Å. One P lies 0.30 Å from a 4-fold site of C, with 1 Be at 2.13 Å, 3 Si at 2.19 to 2.23 Å and 2 C at 2.79 to 2.84 Å. Those two atoms are 2.13 Å apart. Its largest moments, in μB, are 0.21 on C and 0.17 on C.", "energy_eV": {"HSE06": 42.033}, "of_which_Kumagai_Oba_correction_eV": 0.57}, {"method": "HSE06, with r²SCAN's change to the finer mesh in its energy", "charge": 1, "stable_for_fermi_levels_eV": [0.0, 0.13], "net_spin_μB": 0, "structure": "One Be lies 0.53 Å from a 4-fold site of Si, with 3 C at 1.78 to 1.83 Å and 1 P at 2.15 Å. One P lies on a 4-fold site of C, with 1 Be at 2.15 Å, 3 Si at 2.19 to 2.21 Å and 1 C at 2.78 Å. Those two atoms are 2.15 Å apart.", "energy_eV": {"HSE06": 41.651}, "of_which_Kumagai_Oba_correction_eV": 0.139, "nearest_atoms": ["Be 0.88 0.47 0.40", "P -0.88 -0.47 -0.40", "C 0.45 0.26 2.11", "C 1.97 -0.66 -0.45", "C 0.38 2.01 -0.47", "Si -1.06 -0.61 -2.57", "Si -2.77 0.39 0.28", "Si -1.05 -2.57 0.28"], "next_state_found": {"method": "HSE06, with r²SCAN's change to the finer mesh in its energy", "higher_by_eV": {"HSE06": 0.1}, "net_spin_μB": 2, "structure": "One Be lies 0.43 Å from a 4-fold site of Si, with 3 C at 1.73 to 1.92 Å and 1 P at 2.09 Å. One P lies on a 4-fold site of C, with 1 Be at 2.09 Å and 3 Si at 2.17 to 2.19 Å. Those two atoms are 2.09 Å apart. Its largest moments, in μB, are 0.39 on C, 0.39 on C, 0.25 on P and 0.14 on Be."}}, {"method": "HSE06, with r²SCAN's change to the finer mesh in its energy", "charge": 0, "stable_for_fermi_levels_eV": [0.13, 0.68], "net_spin_μB": 1, "structure": "One Be lies 0.43 Å from a 4-fold site of Si, with 3 C at 1.80 to 1.85 Å and 1 P at 2.12 Å. One P lies on a 4-fold site of C, with 1 Be at 2.12 Å and 3 Si at 2.16 to 2.18 Å. Those two atoms are 2.12 Å apart. Its largest moments, in μB, are 0.26 on P and 0.18 on C.", "energy_eV": {"HSE06": 41.785}, "of_which_Kumagai_Oba_correction_eV": 0, "nearest_atoms": ["Be 0.87 0.47 0.38", "P -0.87 -0.47 -0.38", "C 2.08 -0.60 -0.41", "C 0.53 0.30 2.15", "C 0.49 2.10 -0.43", "Si -2.72 0.41 0.30", "Si -1.01 -0.57 -2.54", "Si -1.00 -2.54 0.30"], "next_state_found": {"method": "HSE06, with r²SCAN's change to the finer mesh in its energy", "higher_by_eV": {"HSE06": 0.13}, "net_spin_μB": 1, "structure": "One P lies on a 4-fold site of C, with 1 Be at 2.05 Å and 3 Si at 2.15 to 2.18 Å. One Be lies 0.39 Å from a 4-fold site of Si, with 3 C at 1.77 to 2.11 Å and 1 P at 2.05 Å. Those two atoms are 2.05 Å apart. Its largest moments, in μB, are 0.50 on C."}}, {"method": "HSE06, with r²SCAN's change to the finer mesh in its energy", "charge": -1, "stable_for_fermi_levels_eV": [0.68, 3.14], "net_spin_μB": 0, "structure": "One Be lies 0.33 Å from a 4-fold site of Si, with 3 C at 1.84 to 1.85 Å and 1 P at 2.05 Å. One P lies on a 4-fold site of C, with 1 Be at 2.05 Å and 3 Si at 2.14 Å. Those two atoms are 2.05 Å apart.", "energy_eV": {"HSE06": 42.464}, "of_which_Kumagai_Oba_correction_eV": 0.175, "nearest_atoms": ["Be 0.83 0.48 0.35", "P -0.83 -0.48 -0.35", "C 2.16 -0.57 -0.39", "C 0.59 2.15 -0.39", "C 0.59 0.34 2.19", "Si -2.66 0.42 0.30", "Si -0.97 -2.51 0.30", "Si -0.97 -0.56 -2.49"], "next_state_found": {"method": "HSE06, with r²SCAN's change to the finer mesh in its energy", "higher_by_eV": {"HSE06": 0.03}, "net_spin_μB": 0, "structure": "One Be lies 0.33 Å from a 4-fold site of Si, with 3 C at 1.85 Å and 1 P at 2.05 Å. One P lies on a 4-fold site of C, with 1 Be at 2.05 Å and 3 Si at 2.14 to 2.16 Å. Those two atoms are 2.05 Å apart."}}], "search": {"charges_tried": [-3, -2, -1, 0, 1, 2, 3], "r2SCAN_relaxations_in_the_small_cell": 296, "r2SCAN_relaxations_in_the_main_cell": 27, "HSE06_relaxations": 19}, "host_crystal": {"lattice": "relaxed in r²SCAN", "primitive_cell_Å": ["3.0775 0.0000 0.0000", "-1.5388 2.6652 0.0000", "0.0000 0.0000 10.0765"], "atoms_Å": ["Si 0.0000 0.0000 10.0762", "Si 0.0000 0.0000 5.0380", "Si 0.0000 1.7768 2.5194", "Si 1.5388 0.8884 7.5577", "C 0.0000 0.0000 1.8885", "C 0.0000 0.0000 6.9268", "C 0.0000 1.7768 4.4143", "C 1.5388 0.8884 9.4526"], "static_permittivity_in_r2SCAN_xx_yy_zz": [9.7, 9.7, 10.4], "supercells": {"small": {"atoms": 96, "nearest_image_Å": 10.7}, "main": {"atoms": 160, "nearest_image_Å": 12.3, "matrix": [[0, 4, 0], [2, -1, -1], [-5, -2, 0]], "k_point": [0.188, 0.145, 0.25]}, "large": {"atoms": 320, "nearest_image_Å": 15.9}}}, "notes_on_the_results": {"notes_with_values_in_HSE06_unless_they_name_another_method": ["Be_Si–P_C(+1) has another spin within 0.1 eV, so its spin is undecided.", "Be_Si(0) has another spin within 0.1 eV, so its spin is undecided."]}, "run_times": ["search of many r²SCAN relaxations, four at a time, in the small cell, 11 runs (96 atoms): 486 to 1,208 s each on 16 vCPUs (AMD EPYC).", "r²SCAN relaxation, in the main cell, 29 runs: 28 to 109 s each on 8 vCPUs (AMD EPYC, Intel Xeon).", "HSE06 band edges, in the primitive cell (8 atoms): 8 s on 32 vCPUs (AMD EPYC).", "r²SCAN band edges, in the primitive cell, 2 runs (8 atoms): 6 to 10 s each on 32 vCPUs (AMD EPYC).", "HSE06 relaxation, in the main cell, 20 runs: 5 to 19 s each on one H100.", "r²SCAN single point, in the main cell on 2×2×2 k-points, 29 runs: 28 to 108 s each on 16 vCPUs (AMD EPYC, Intel Xeon).", "r²SCAN single point, in the main cell, 13 runs: 17 to 65 s each on 8 vCPUs (AMD EPYC, Intel Xeon).", "r²SCAN relaxation, in the large cell: 31 s on 32 vCPUs (AMD EPYC).", "r²SCAN relaxation, in the large cell, 3 runs: 4 to 7 s each on one H100."]}